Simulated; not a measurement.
{"formula": "Bi2P4O13", "space_group": "C2/c", "property": "point defect", "of": {"defect": "interstitial O"}, "method": {"name": "r²SCAN supercell at one k-point, searched from several starting structures in PBEsol, corrected for its size, and set against HSE06's band edges", "program": "VASP 6.6.1, with our DFT code for the band edges and the permittivity, and pydefect 0.10.1 for the correction"}, "notes": ["Charges from +2 to −2 were calculated, in a supercell of 114 atoms whose images lie 12.0 Å apart. There, at one mean-value k-point, away from Γ, VASP relaxed 18 defect structures with PBEsol, and then, with r²SCAN, the best at each charge that the defect held. A relaxation stops, often at its first step in the second functional, once it is predicted to gain under 4 meV more in the first or 8 meV in the second, and that gain is counted. One that runs out of steps may have up to 50 meV left. The size correction (after Kumagai and Oba) uses a static permittivity of 10.0 to 17.5 by axis.", "The band edges are HSE06's, by our DFT code, 6.3 eV apart. Aligned by the mean electrostatic potential, HSE06's valence-band top lies 0.78 eV below r²SCAN's, and its conduction-band bottom 0.23 eV above r²SCAN's, whose gap is 5.32 eV with the supercell's settings. These values leave out spin–orbit coupling, which narrows the ground state's gap by 1.00 eV. Unless it is said below, a deep level stays put while those edges move, so its depth changes by that edge's shift.", "Each charge's spin was chosen at a k-point that splits degenerate levels, and in PBEsol unless another came close there, so a higher one may be the true one. Only its likeliest places were calculated, so a lower one may have been missed. Only the nearest neighbours are listed, so longer bonds may be left out.", "The remaining notes are on the crystal's structure and ground state.", "With spin–orbit coupling a gap in r²SCAN is usually too narrow, so it needn't be nearer the real one than the gap without."], "caution": "Some of these results are doubtful; see the notes after them.", "structure": {"cell": {"a": 12.035, "b": 6.906, "c": 13.291, "beta": 106.4}, "sites": [["Bi", "8f", 0.1963, -0.0003, 0.0597], ["P", "8f", 0.0105, 0.3569, 0.3632], ["P", "8f", 0.2303, 0.4942, 0.1592], ["O", "4e", 0, 0.267, 0.25], ["O", "8f", 0.0018, 0.1941, 0.4343], ["O", "8f", 0.0966, 0.4994, 0.1569], ["O", "8f", 0.112, 0.4926, 0.3935], ["O", "8f", 0.1999, 0.0061, 0.7272], ["O", "8f", 0.2476, 0.1802, 0.9025], ["O", "8f", 0.249, 0.3276, 0.5988]], "relaxed_in": "r²SCAN", "starting_structure": "a measured one from the Crystallography Open Database"}, "values": {"stable_charges": null, "transition_levels": null, "formation_energy_with_fermi_level_at_valence_band_top_eV": null, "formation_energy_with_fermi_level_in_mid_gap_eV": null}, "ground_state": {"method": "r²SCAN", "program": "our DFT code", "energy_above_hull_meV_per_atom": 0, "magnetic_order": "none"}, "notes_on_the_results": {"notes": ["The defect's levels aren't settled, since at a charge of +2 and 0 a run didn't finish or didn't settle.", "The study goes on without counting those runs of the defect, so none of the numbers below is settled. As the Fermi level rises through the gap, the defect's charge goes from +2 to +1, then 0, then −1, then −2. (+2/+1) lies 0.28 eV above the valence-band top and 6.05 eV below the conduction-band bottom. (+1/0) lies 1.51 eV above the valence-band top and 4.82 eV below the conduction-band bottom. (0/−1) lies 2.58 eV above the valence-band top and 3.75 eV below the conduction-band bottom. (−1/−2) lies 3.27 eV above the valence-band top and 3.06 eV below the conduction-band bottom.", "At a charge of −2, it has 2 P at 1.72 to 1.76 Å and 1 Bi at 2.35 Å, and one O atom has moved 1.0 Å away from it. At a charge of −1, with one unpaired electron and 85% of the atoms' spin on one O, it has 2 O at 2.25 to 2.64 Å and 2 Bi at 2.29 to 2.46 Å. At a charge of 0, it has 1 O at 1.51 Å. At a charge of +1, with one unpaired electron and 65% of the atoms' spin on one O, it has 1 O at 1.35 Å. At a charge of +2, it has 1 O at 1.37 Å.", "Formation energy, not settled: 2.68 eV with the Fermi level in mid-gap (1.47 eV at the valence-band top and −3.55 eV at the conduction-band bottom), under the conditions of growth that favour the defect most, with a chemical potential, counted from the element at 0 K, of −1.10 eV for O, in equilibrium with O₂ gas at 1000 K and 1 bar. Under the conditions that favour it least, it costs 2.05 eV more. Where the energy is below zero, the defect would form until it had moved the Fermi level.", "At a charge of −2 the defect can capture a hole from the valence-band top, which frees 3.27 eV. Its luminescence isn't settled, since its levels aren't, so these numbers are only for information. The atoms then rearrange, by 32.4 amu^½ Å in mass-weighted distance, and give 2.16 eV to phonons, so the emission peaks at 1.11 eV. Of that relaxation, 0.37 eV is the correction for the cell's size, mostly for the ions' polarisation beyond it. The motion and its forces are only those within the cell. An atom moves by 1.5 Å or more, so that distance is too long if a like site lies nearer. By the forces that set off that motion, the phonons' mean energy is 29 meV, and so the Huang–Rhys factor is 75. That makes the band 0.59 eV wide at half its height in the cold, and 0.83 eV at 300 K. The two states' parabolas cross 0.14 eV up, which is the classical barrier to capture without light. Any error in HSE06's gap passes into these energies.", "At a charge of +2 and 0 at least one starting structure didn't settle, or rearranged the whole cell, and is left out. That near the valence-band top, and at so high a charge, (+2/+1) may not lie in the gap at all, given the error of the correction for the cell's size.", "The remaining notes are on the crystal's structure and ground state.", "Without spin–orbit coupling, a wide gap in r²SCAN of an oxide of Bi is typically within about 10% of the measured edge of absorption."], "on_the_method": {"known_error": "This sort of defect wasn't checked systematically, but donors' levels deeper than 0.1 eV were 0.4 eV from measured ones on average, and anion vacancies' 0.6 eV; formation energies were 0.5 eV off for Schottky and Frenkel pairs, nearly all in halides, and a like calculation of neutral oxygen vacancies was 0.8 eV off."}}, "run_times": {"this_property": ["Our DFT code, r²SCAN single point (38 atoms, 24 k-points): 23 s on 4 vCPUs (AMD EPYC).", "Our DFT code, r²SCAN single point (38 atoms, 72 k-points): 15 s on 16 vCPUs (AMD EPYC).", "Our DFT code, HSE06 single point with band energies (38 atoms, 15 k-points, bands at 5 k-points): 4.8 min on 16 vCPUs (AMD EPYC).", "Our DFT code, r²SCAN single point with band energies (38 atoms, 50 k-points, bands at 4 k-points): 34 s on 4 vCPUs (Intel Xeon 6975P-C).", "Our DFT code, r²SCAN DFPT Γ-point phonons, permittivity and Born charges with their ground state (38 atoms, 24 k-points, further k-points of its own for the field's response): 2.4 min on 16 vCPUs (AMD EPYC).", "pydefect, finite-size charge corrections, 16 runs: 2 to 3 s each on 4 vCPUs, summing to 39 s.", "Its runs, timed or not, include those on the perfect crystal, and any on an element, but not those behind its hull of competing phases."]}}